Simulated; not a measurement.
{"material": "amorphous SiO₂/largely crystalline HfO₂ with an oxide layer of 75% Cs and 25% Mg", "family": "dipole layers between amorphous silica and largely crystalline hafnia", "design": {"dopant": "Cs", "codopant": "Mg", "share": 25}, "added_cations_1e14_per_cm2": {"Cs": 5.44, "Mg": 1.81}, "method": "Learned potentials made this structure. NEP89 quenched the two films, and PET-MAD relaxed them, and then, with every mass set to 25 u, melted the middle of the stack at 5000 K, held it at 3200 K for 4.5 ps, cooled it to 1400 K in 9 ps and then to 100 K, and relaxed it. r²SCAN at 500 eV (PAW, Γ point, dipole correction) then relaxed it for up to 12 steps, towards 0.12 eV/Å. Atoms tagged 0 stayed where the potentials put them, and those tagged 2 moved as one body. The undoped stacks' and crystalline oxides' values were calculated beforehand in the DFT code, with the same PAW files. A threshold shift is the vacuum step of a blank, which is the same stack with a layer of HfO₂, less this stack's.", "check_against_measurements": "This method missed its check: for six elements, differences between mean shifts were 0.32 V off, where 0.25 was allowed and predicting no change gives 0.44. That supports a large change's direction, and not its size. The other quantities are unchecked. No measured shift was compared for Cs.", "limits": "There is no silicon channel, gate metal or fixed charge, and the layer was put at the interface by hand. The potentials have no explicit long-range electrostatics. PET-MAD's energies favour large dipoles more than r²SCAN's do, so it probably exaggerates differences between layers. The slab's free faces can set its gap. The melt's height is fixed by an assumed volume for each oxide, which the added thickness mostly repeats.", "note": "This is one small glass. Its step scatters from glass to glass by 0.6 to 1.2 V, depending on the layer, so only the mean of many is a prediction. A state's shares are as the DFT code divides it among the atoms, and another division would give other shares.", "zero_of_the_shifts": "The blank only adds HfO₂ to HfO₂, which should shift nothing, yet its vacuum step lies 0.26 ± 0.05 V from that of the stack with no layer, for an unknown cause. So the zero of these shifts is unsure by about that much, and those from the blank were mostly more negative than the measured ones.", "threshold_shift_of_all_cells_V": {"mean": -1.752, "standard_error": 0.116, "cells": 122, "mean_from_the_stack_with_no_layer": -1.481}, "r2SCAN": {"vacuum_step_hafnia_less_silica_eV": 1.235, "slab_gap_eV": 2.831, "highest_filled_state_shares": {"O": 0.94, "Si": 0.0, "Hf": 0.05, "Cs": 0.02, "Mg": 0.0}, "lowest_empty_state_shares": {"O": 0.69, "Si": 0.25, "Hf": 0.0, "Cs": 0.06, "Mg": 0.0}, "threshold_shift_V": -2.032, "largest_force_left_eV_per_angstrom": 0.088, "dopants": {"Cs": {"effective_coordination_number": 4.2, "oxygen_bond_angstrom": 3.052, "share_of_its_oxygens_on_Si": 0.41, "share_of_its_oxygens_on_Hf": 0.59}, "Mg": {"effective_coordination_number": 4.59, "oxygen_bond_angstrom": 2.052, "share_of_its_oxygens_on_Si": 0.0, "share_of_its_oxygens_on_Hf": 1.0}}, "Si_O_Si_bridges": 47, "oxygens_on_one_Si": 2, "O_O_bonds": 0}, "structure_from_the_learned_potentials": {"cell_angstrom": [10.5, 10.5, 30.0], "elements": "O Si O O Si O O O Si O O O Si Si O O Si O O Si Si Si O O O O O O O Si Si O O Si O Si Si O Si O O O O O O O Si O O Si O Si O Si O Si O O O Si O O O Si O O Si Si O O O O O O Hf O O Hf O Hf O Hf O O Hf O O O O O O Hf O O Hf Hf O O Hf O Hf O O O O O O Hf Hf Hf O Hf O Hf Hf O Hf O O O O Hf O O O Hf Hf O O Hf O O O Hf O O Hf O O O Hf O O O O O O Cs Cs Cs O Mg Mg O Cs Cs Cs", "tags": "1110100111100111100000000110110111001101000010001111101001101001000010112221222212112121221121211111221121111122211211221122122112221211122212211111111111111", "positions_angstrom": [[0.434, 8.546, 12.436], [9.786, 9.591, 12.046], [5.983, 6.185, 9.218], [5.727, 4.44, 7.408], [2.888, 8.038, 11.141], [9.86, 3.636, 6.008], [4.069, 10.345, 7.747], [7.706, 7.831, 10.616], [0.737, 1.722, 11.934], [6.814, 3.874, 9.797], [6.189, 7.758, 12.944], [3.89, 1.062, 5.404], [5.192, 7.603, 6.192], [6.11, 0.952, 10.976], [0.876, 5.001, 10.205], [3.246, 5.685, 9.178], [1.677, 6.137, 9.329], [2.062, 2.992, 5.757], [9.553, 6.292, 6.166], [6.739, 4.906, 8.566], [4.602, 10.347, 6.202], [10.162, 10.208, 6.634], [0.714, 2.523, 7.944], [4.682, 3.587, 5.32], [3.867, 2.398, 7.663], [8.42, 9.188, 12.814], [2.254, 1.409, 12.394], [0.279, 1.008, 5.837], [8.896, 2.272, 9.272], [8.528, 8.669, 9.481], [3.622, 2.554, 6.043], [1.714, 7.601, 10.078], [4.782, 1.197, 11.915], [7.098, 8.569, 11.979], [6.201, 0.14, 6.369], [4.479, 6.776, 9.036], [1.008, 7.185, 13.158], [0.622, 1.558, 10.349], [4.22, 1.172, 8.689], [3.147, 1.084, 9.889], [7.399, 4.626, 5.432], [4.439, 8.884, 5.494], [8.222, 4.952, 7.879], [5.248, 6.187, 5.398], [5.672, 1.236, 9.432], [1.017, 6.368, 7.874], [5.783, 4.693, 5.815], [9.318, 7.638, 8.502], [0.142, 5.876, 12.549], [0.018, 4.63, 11.542], [3.044, 9.583, 11.601], [3.32, 0.665, 11.438], [10.22, 0.611, 12.548], [8.778, 4.847, 6.332], [6.504, 9.953, 11.294], [7.301, 9.563, 6.872], [8.658, 9.953, 6.093], [0.51, 3.275, 12.36], [2.56, 7.134, 12.468], [10.303, 7.266, 7.258], [7.32, 1.989, 11.386], [10.142, 0.188, 8.188], [4.367, 7.405, 7.563], [8.069, 3.067, 10.396], [7.586, 9.566, 8.474], [0.325, 8.695, 6.604], [10.347, 1.604, 8.956], [0.586, 2.57, 6.329], [8.985, 4.169, 11.173], [6.732, 8.081, 6.469], [9.499, 9.604, 10.44], [4.281, 7.727, 10.344], [8.806, 9.493, 22.666], [5.307, 6.77, 22.865], [1.808, 8.244, 24.25], [6.861, 8.712, 20.655], [3.549, 1.849, 24.674], [0.054, 0.408, 23.144], [5.3, 4.241, 22.668], [0.054, 5.657, 23.151], [9.079, 3.719, 19.496], [5.309, 8.244, 24.255], [6.84, 3.402, 20.604], [9.916, 4.486, 17.203], [7.055, 0.406, 23.152], [1.807, 6.263, 18.917], [7.053, 1.846, 24.68], [7.161, 0.803, 21.078], [0.057, 9.54, 24.618], [1.805, 6.77, 22.863], [0.057, 1.88, 16.883], [8.605, 2.289, 20.891], [1.803, 1.52, 22.858], [0.201, 5.831, 21.014], [8.801, 2.993, 24.255], [1.711, 7.376, 20.706], [8.798, 1.219, 19.209], [3.573, 0.836, 21.086], [7.091, 10.391, 19.164], [3.535, 6.169, 21.012], [1.801, 2.992, 24.252], [7.06, 9.54, 24.628], [3.798, 3.699, 17.64], [0.047, 1.775, 21.233], [3.556, 7.1, 24.674], [3.282, 8.609, 20.106], [5.273, 5.954, 19.038], [8.883, 2.553, 17.689], [1.95, 2.188, 20.73], [5.364, 2.333, 17.168], [0.053, 1.845, 24.676], [3.555, 5.657, 23.149], [8.806, 6.77, 22.864], [3.804, 0.013, 19.161], [3.401, 4.828, 19.253], [8.804, 1.523, 22.862], [0.026, 5.095, 18.99], [0.982, 7.165, 14.711], [3.559, 9.542, 24.626], [0.058, 7.098, 24.679], [5.387, 1.272, 19.187], [8.64, 7.785, 20.362], [5.312, 9.491, 22.669], [5.305, 1.519, 22.866], [7.053, 6.227, 20.991], [8.808, 8.244, 24.252], [7.054, 5.656, 23.153], [3.631, 0.893, 17.288], [7.232, 1.14, 17.248], [3.554, 0.406, 23.148], [7.044, 4.288, 24.629], [1.811, 9.491, 22.665], [8.409, 8.944, 18.719], [5.301, 2.994, 24.254], [6.965, 3.773, 17.661], [0.075, 8.423, 20.409], [5.186, 7.621, 20.305], [8.795, 4.243, 22.671], [7.058, 7.096, 24.68], [1.801, 4.241, 22.669], [7.127, 4.916, 19.391], [0.046, 4.288, 24.625], [3.55, 4.291, 24.626], [5.337, 9.136, 18.749], [3.67, 3.386, 20.542], [1.898, 0.901, 19.22], [8.729, 6.266, 18.984], [8.332, 6.714, 15.988], [7.874, 1.426, 14.41], [4.402, 9.803, 14.926], [5.368, 2.319, 15.29], [1.927, 2.099, 17.681], [5.27, 2.26, 20.948], [1.486, 3.61, 19.195], [0.388, 9.436, 17.513], [5.312, 5.069, 12.566], [1.662, 4.376, 15.323]]}, "structure_after_r2SCAN": {"cell_angstrom": [10.5, 10.5, 30.0], "elements": "O Si O O Si O O O Si O O O Si Si O O Si O O Si Si Si O O O O O O O Si Si O O Si O Si Si O Si O O O O O O O Si O O Si O Si O Si O Si O O O Si O O O Si O O Si Si O O O O O O Hf O O Hf O Hf O Hf O O Hf O O O O O O Hf O O Hf Hf O O Hf O Hf O O O O O O Hf Hf Hf O Hf O Hf Hf O Hf O O O O Hf O O O Hf Hf O O Hf O O O Hf O O Hf O O O Hf O O O O O O Cs Cs Cs O Mg Mg O Cs Cs Cs", "tags": "1110100111100111100000000110110111001101000010001111101001101001000010112221222212112121221121211111221121111122211211221122122112221211122212211111111111111", "positions_angstrom": [[0.426, 8.56, 12.388], [9.773, 9.603, 12.028], [5.996, 6.206, 9.171], [5.727, 4.44, 7.408], [2.894, 8.022, 11.142], [9.86, 3.636, 6.008], [4.069, 10.345, 7.747], [7.721, 7.818, 10.614], [0.751, 1.728, 11.922], [6.818, 3.867, 9.779], [6.161, 7.762, 12.92], [3.89, 1.062, 5.404], [5.192, 7.603, 6.192], [6.117, 0.937, 10.959], [0.876, 4.998, 10.179], [3.25, 5.683, 9.149], [1.687, 6.135, 9.328], [2.062, 2.992, 5.757], [9.553, 6.292, 6.166], [6.739, 4.906, 8.566], [4.602, 10.347, 6.202], [10.162, 10.208, 6.634], [0.714, 2.523, 7.944], [4.682, 3.587, 5.32], [3.867, 2.398, 7.663], [8.406, 9.204, 12.789], [2.262, 1.398, 12.378], [0.279, 1.008, 5.837], [8.896, 2.274, 9.252], [8.526, 8.667, 9.488], [3.622, 2.554, 6.043], [1.724, 7.598, 10.063], [4.793, 1.169, 11.9], [7.085, 8.561, 11.966], [6.201, 0.14, 6.369], [4.479, 6.776, 9.036], [0.988, 7.204, 13.131], [0.633, 1.558, 10.334], [4.22, 1.172, 8.689], [3.148, 1.076, 9.88], [7.399, 4.626, 5.432], [4.439, 8.884, 5.494], [8.222, 4.952, 7.879], [5.248, 6.187, 5.398], [5.674, 1.244, 9.413], [1.017, 6.368, 7.874], [5.783, 4.693, 5.815], [9.318, 7.638, 8.502], [0.123, 5.896, 12.509], [0.021, 4.637, 11.524], [3.037, 9.572, 11.58], [3.327, 0.647, 11.431], [10.224, 0.62, 12.52], [8.778, 4.847, 6.332], [6.51, 9.932, 11.229], [7.301, 9.563, 6.872], [8.658, 9.953, 6.093], [0.549, 3.289, 12.319], [2.54, 7.122, 12.455], [10.303, 7.266, 7.258], [7.328, 1.969, 11.361], [10.142, 0.188, 8.188], [4.367, 7.405, 7.563], [8.066, 3.064, 10.389], [7.586, 9.566, 8.474], [0.325, 8.695, 6.604], [10.347, 1.604, 8.956], [0.586, 2.57, 6.329], [8.996, 4.155, 11.156], [6.732, 8.081, 6.469], [9.494, 9.62, 10.419], [4.279, 7.737, 10.324], [8.92, 9.68, 22.539], [5.421, 6.957, 22.738], [1.922, 8.431, 24.124], [6.97, 8.952, 20.544], [3.663, 2.035, 24.548], [0.167, 0.595, 23.018], [5.414, 4.428, 22.541], [0.168, 5.844, 23.024], [9.208, 3.945, 19.39], [5.423, 8.43, 24.128], [6.957, 3.638, 20.473], [10.004, 4.72, 17.094], [7.169, 0.593, 23.025], [1.92, 6.491, 18.797], [7.166, 2.033, 24.553], [7.267, 1.029, 20.954], [0.171, 9.726, 24.491], [1.919, 6.956, 22.736], [0.126, 2.084, 16.739], [8.72, 2.509, 20.783], [1.917, 1.707, 22.732], [0.328, 6.038, 20.887], [8.915, 3.18, 24.129], [1.832, 7.603, 20.613], [8.896, 1.45, 19.084], [3.697, 1.063, 20.957], [7.205, 10.612, 19.068], [3.657, 6.403, 20.882], [1.915, 3.179, 24.125], [7.174, 9.726, 24.501], [4.006, 4.014, 17.504], [0.164, 2.016, 21.097], [3.67, 7.287, 24.548], [3.392, 8.836, 19.97], [5.402, 6.195, 18.927], [8.977, 2.798, 17.586], [2.07, 2.408, 20.625], [5.481, 2.582, 17.081], [0.167, 2.032, 24.549], [3.668, 5.844, 23.023], [8.92, 6.957, 22.737], [3.913, 0.244, 19.063], [3.517, 5.073, 19.138], [8.918, 1.71, 22.735], [0.148, 5.325, 18.895], [0.934, 7.214, 14.678], [3.673, 9.729, 24.499], [0.172, 7.284, 24.552], [5.502, 1.518, 19.047], [8.747, 8.009, 20.279], [5.426, 9.678, 22.543], [5.419, 1.706, 22.739], [7.168, 6.465, 20.869], [8.922, 8.43, 24.125], [7.168, 5.842, 23.026], [3.718, 1.154, 17.18], [7.334, 1.379, 17.116], [3.668, 0.593, 23.022], [7.158, 4.475, 24.502], [1.925, 9.678, 22.538], [8.521, 9.159, 18.614], [5.415, 3.181, 24.127], [7.084, 4.016, 17.532], [0.189, 8.633, 20.302], [5.302, 7.85, 20.201], [8.909, 4.43, 22.544], [7.172, 7.283, 24.553], [1.915, 4.428, 22.542], [7.25, 5.156, 19.287], [0.16, 4.475, 24.498], [3.664, 4.478, 24.499], [5.453, 9.375, 18.622], [3.784, 3.619, 20.406], [1.994, 1.1, 19.127], [8.861, 6.494, 18.891], [8.462, 7.008, 16.032], [7.951, 1.417, 14.411], [4.487, 9.989, 15.002], [5.483, 2.571, 15.171], [1.974, 2.275, 17.595], [5.387, 2.502, 20.841], [1.615, 3.823, 19.04], [0.494, 9.66, 17.494], [5.308, 4.911, 13.506], [1.67, 4.495, 15.336]]}, "run_times": ["melt and quench of 2 cells with the learned potential PET-MAD, 64 runs (157 atoms): 2,923 to 5,324 s each on 4 vCPUs (AMD EPYC, Intel Xeon).", "r²SCAN relaxation, 126 runs (157 atoms): 111 to 1,093 s each on 16 vCPUs (AMD EPYC, Intel Xeon).", "HSE06 single point, 4 runs (157 atoms): 379 to 848 s each on 16 vCPUs (AMD EPYC, Intel Xeon)."]}